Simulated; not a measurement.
{"formula": "LaYInGa", "space_group": "F-43m", "property": "plasma frequency and Fermi velocity", "method": {"name": "r²SCAN", "program": "The DFT code and BoltzTraP2 26.3.1", "known_error": "In our tests on 28 metals, its plasma frequencies missed the measured ones by 13% in the median and were mostly too high, most of all in the magnets Fe and FeSn, at 1.7 and 2.6 times the measured."}, "notes": ["BoltzTraP2 interpolated the bands from 165 irreducible k-points. The sums over the Fermi surface are at 300 K, without spin–orbit coupling. The plasma frequency is Drude's, unscreened. All electrons are taken to have one mean free path λ, which isn't calculated. Correlations that make electrons heavier are left out."], "structure": {"cell": {"a": 7.548}, "sites": [["La", "4a", 0, 0, 0], ["Y", "4b", 0.5, 0.5, 0.5], ["In", "4c", 0.25, 0.25, 0.25], ["Ga", "4d", 0.75, 0.75, 0.75]], "relaxed_in": "r²SCAN", "starting_structure": "a calculated one from the Alexandria database"}, "values": {"plasma_frequency_eV": 3.87, "rms_fermi_velocity_1e5_m_per_s": 5.88, "resistivity_times_mean_free_path_1e-16_ohm_m2": 21.7}, "ground_state": {"method": "r²SCAN", "program": "dft", "energy_above_hull_meV_per_atom": 113, "magnetic_order": "none"}, "notes_on_the_results": {"notes": ["On their own k-mesh, these sums have 0.45 states per eV and atom at the Fermi level."]}, "run_times": {"this_property": ["r²SCAN single point with band energies, 5 runs (4 atoms, 432 k-points): from 4 s (bands at 35 k-points) to 34 s (bands at 320 k-points) on 4 vCPUs, summing to 83 s.", "BoltzTraP2, band interpolation and Boltzmann transport, 3 runs (4 atoms): from 6 s (3 bands, 35 irreducible k-points) to 8 s (4 bands, 165 irreducible k-points) on 4 vCPUs (AMD EPYC), summing to 21 s.", "Together these used 6.9 vCPU-minutes."]}}